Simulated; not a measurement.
{"formula": "CdGeP2", "space_group": "I-42d", "property": "the band gap in LAK, TASK, mTASK or HLE17, semilocal stand-ins for a hybrid", "method": {"name": "a meta-GGA made for gaps, starting from the crystal as relaxed in r²SCAN", "program": "VASP 6.6.1", "settings": {"functional": "TASK"}, "run_in": "TASK", "in_general": "Each meta-GGA is self-consistent on the ground state's structure and magnetic order, without spin–orbit coupling. In our tests against measured gaps, mean errors for s–p semiconductors and wide-gap insulators were: TASK +0.1 and −0.5 eV, mTASK +0.4 and +0.5, LAK −0.2 and −2.4, HLE17 −0.3 and −1.7, and r²SCAN −0.6 and −2.5. All were low for oxides with empty d shells, and TASK averaged −0.7 in oxides and fluorides. VASP gives the levels, and our own scripts find the band edges. Any check in GPAW calls Libxc through a wrapper of our own for LAK and HLE17, and makes some of its PAW files afresh."}, "structure": {"cell": {"a": 5.76, "c": 10.828}, "sites": [["Cd", "4a", 0, 0, 0], ["Ge", "4b", 0, 0, 0.5], ["P", "8d", 0.2834, 0.25, 0.125]], "relaxed_in": "r²SCAN", "starting_structure": "a measured one from the Crystallography Open Database"}, "values": {"band_gap_in_TASK_in_eV": 1.84, "excess_of_the_least_direct_gap_over_the_band_gap_in_TASK_in_eV": 0}, "notes_on_the_results": {"notes": ["Band gap in TASK, by VASP, on the structure that r²SCAN gave: 1.84 eV, direct, at Γ.", "Band gap in r²SCAN itself, by our DFT code in the ground state: 1.25 eV, direct, at Γ."]}, "run_times": {"this_calculation": ["VASP, TASK ground state and band-edge search (8 atoms, 75 k-points): 1.8 min on 16 vCPUs (AMD EPYC)."]}}